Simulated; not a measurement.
{"step": "Ge–H → bare Ge + H in a nearby bond", "site": "a dangling bond on Ge, backed by three Ge", "place": "1.5 Å into the Ge from interface 2, Ge(001) under GeO₂", "stack": "GeO₂ on Ge(001)", "series": ["H that leaves one passivated site, to end in a nearby bond (at H102, a dangling bond on Ge, backed by three Ge) in a stack of GeO₂ on Ge(001), by the charge", "the step X–H → bare X + H in a nearby bond (X is the site's own atom), at the dangling bonds in a stack of GeO₂ on Ge(001)"], "model": "The clean cell has 193 atoms and is 11.4 × 11.4 Å in the plane. It repeats 18 Å of Ge and 11 Å of amorphous GeO₂, with no vacuum. In the plane the Ge has r²SCAN's lattice constant (a = 5.677 Å). The film is one small, fully bonded network of about 3.6 g/cm³, which stands in for the glass. The channel's atoms with one, two and three bonds to O number 4, 4 and 0 at interface 1, and 1, 4 and 3 at interface 2. The cell is one of 48 networks that were annealed by switching bonds under a model of springs, with six H atoms on chosen sorts of site. The learned potential PET-MAD relaxed the lowest, and r²SCAN chose among eight for a low energy, a clean gap, a small field in the channel and a usual density. The cell was aged until 47 anneals and pushes with PET-MAD proposed nothing that r²SCAN put 0.01 eV lower. r²SCAN then relaxed its atoms and its period. A real interface has many local structures, and this is only one.", "method": "Plane-wave PAW DFT in our DFT code, with waves that fade out about a cutoff of 510 eV and end at 561, the one k-point (¼, ¼, ¼) and 0.01 eV of Gaussian smearing. A model of springs sketched routes for this step, with its possible partners and the sides from which they meet. A learned potential followed those, and proposed 3 routes. The meta-GGA r²SCAN took a single point at each one's top, and relaxed the ends of each, with all atoms free in a fixed lattice. It ran a climbing-image nudged elastic band of five inner images on 2 of them, and the one with about the lowest top is given, with a preference for the named bonds and for low ends. The screened hybrid HSE06 then relaxed that route's ends and band again. The values in the double range-separated hybrid HISS are single points on HSE06's structures. The values in the GGA RPBE are single points on r²SCAN's structures. The periodic images of each stage's fitted dipole are removed by this study's own model of layered dielectrics. Every functional's start, top and end were solved with a search for lower electronic states. This is one step at one site of one model, and another mechanism can be lower. The energies have no vibrations, tunnelling or temperature.", "known_errors": "Against 10 measured activation energies of H₂'s reaction with dangling bonds and of the H's loss, with zero-point terms, HSE06 was 0.35 eV off on average (16% of their size). That missed our marks, but beat predicting no change between like cases. The others' mean misses were: HISS 0.36 eV (17%), r²SCAN 0.39 eV (18%). At the Si and Ge of a channel, its barriers counted from H₂ in the gas were on average 0.33 eV too low (21%), and its energies to free an H atom 0.48 eV too high (18%). Some of the measured barriers count from H₂ dissolved in the oxide, which could move that first error by 0.1 eV (6%) either way. Those are all in Si, SiGe, SiC or SiO₂, and no other material's, passivant's or step's energy was checked. In 162 cases drawn at random, a wider search from another seed found a top over 0.1 eV lower in r²SCAN for 11, by up to 1.05 eV (65% of its barrier). In 124 cases, VASP's r²SCAN barrier on the same structures differed by 0.01 eV on average (0.9%).", "notes": ["In HSE06 and r²SCAN an atom over 5 Å away moves by over 0.4 Å between the ends, so the energies may include a change in the stack itself.", "In HSE06 the path passes a well of at least 0.33 eV, so it is more than one step, and only one of its tops was climbed.", "In r²SCAN the path passes a well of at least 0.26 eV, so it is more than one step, and only one of its tops was climbed.", "In r²SCAN another route's end, with the products placed otherwise, lies 0.15 eV under this one's, so the barrier from there is that much higher."], "conventions": "The reaction energy is the end's less the start's. Each is this route's own local minimum, with the reactants or the products side by side, and their lowest form can lie well under it. Atoms keep their numbers in the clean stack, but for added ones and the site's own H, which follow those, and z runs across the layers. Each near atom is given in one periodic image, so a bond may cross the cell's edge. An IAO charge is an atom's charge in our DFT code's intrinsic atomic orbitals.", "bonds_in_HSE06": {"broken": ["Ge3–Ge12", "Ge4–H194"], "formed": ["Ge3–H194", "Ge12–H194"]}, "barrier_eV": {"HSE06": 1.77, "HISS": 2.04, "r²SCAN": 1.63, "RPBE": 1.34}, "reverse_barrier_eV": {"HSE06": 0.5, "HISS": 0.57, "r²SCAN": 0.49, "RPBE": 0.43}, "reaction_energy_eV": {"HSE06": 1.27, "HISS": 1.47, "r²SCAN": 1.15, "RPBE": 0.92}, "agreement_of_the_functionals": {"spread_of_the_barrier": "0.70 eV, or 40% of HSE06's barrier", "all_give_the_reaction_energy_one_sign": true}, "paths": {"HSE06": {"distance_along_it_angstrom": [0.0, 1.12, 2.21, 3.06, 4.13, 5.16, 6.02], "uncorrected_energy_eV": [0.0, 1.04, 0.71, 0.84, 1.77, 1.34, 1.27], "lengths_angstrom": {"Ge3–Ge12": [2.49, 2.48, 2.49, 2.48, 2.89, 3.28, 3.24], "Ge3–H194": [3.21, 2.27, 1.63, 1.63, 1.58, 1.67, 1.7], "Ge4–H194": [1.51, 1.54, 1.91, 1.89, 2.42, 3.32, 3.61], "Ge12–H194": [4.75, 4.04, 3.29, 2.88, 2.09, 1.75, 1.73]}}, "r²SCAN": {"distance_along_it_angstrom": [0.0, 1.09, 2.06, 2.89, 4.08, 5.34, 6.59], "uncorrected_energy_eV": [0.0, 0.96, 0.7, 0.84, 1.63, 1.31, 1.15], "lengths_angstrom": {"Ge3–Ge12": [2.49, 2.49, 2.5, 2.49, 2.65, 3.22, 3.28], "Ge3–H194": [3.21, 2.29, 1.68, 1.63, 1.56, 1.62, 1.7], "Ge4–H194": [1.51, 1.53, 1.83, 1.9, 2.62, 3.27, 3.54], "Ge12–H194": [4.74, 4.05, 3.38, 3.02, 2.67, 1.94, 1.74]}}}, "hydrogen's_vibrations_in_r²SCAN": {"moving_atoms_with_all_others_held": ["H194"], "harmonic_modes_per_cm": {"start": [521, 624, 2201], "top": [391, 551, 1868], "end": [471, 759, 1420]}, "note": "The top's unstable mode needs atoms that are held here, so it isn't among these, and the top's zero-point term keeps a mode too many.", "zero_point_energy_to_add_eV": {"barrier": {"H": -0.033, "D": -0.024}, "reverse_barrier": {"H": 0.01, "D": 0.007}, "reaction_energy": {"H": -0.043, "D": -0.03}}}, "rates": {"about": "Estimates as (kT/h) exp(−barrier/kT), with any zero-point term above, and with no entropy or tunnelling. They are for atoms that already lie as at that end, so the supply of a reactant isn't in them. A barrier under 0.15 eV has none, nor has a path with no top between its ends, or an end that is held or that lies over a dip. The isotope ratio is from the harmonic partition functions of the modes above. An error of 0.1 eV is a factor of 18 at 125 °C, and of 6 at 400 °C.", "forward at 125 °C": {"log10_per_second": {"HSE06": -9.1, "HISS": -12.5, "r²SCAN": -7.3, "RPBE": -3.6}, "spread_in_decades": 8.9, "rate_over_that_with_D_for_every_moving_H": 1.2}, "forward at 400 °C": {"log10_per_second": {"HSE06": 0.1, "HISS": -1.9, "r²SCAN": 1.2, "RPBE": 3.4}, "spread_in_decades": 5.3, "rate_over_that_with_D_for_every_moving_H": 1.1}, "reverse at 125 °C": {"log10_per_second": {"HSE06": 6.5, "HISS": 5.6, "r²SCAN": 6.6, "RPBE": 7.3}, "spread_in_decades": 1.7, "rate_over_that_with_D_for_every_moving_H": 0.9}, "reverse at 400 °C": {"log10_per_second": {"HSE06": 9.3, "HISS": 8.8, "r²SCAN": 9.4, "RPBE": 9.9}, "spread_in_decades": 1.1, "rate_over_that_with_D_for_every_moving_H": 0.9}}, "electrons_in_HSE06": {"gap of Ge, eV": 0.67, "start": {"iao_charges": {"H194": -0.02, "Ge4": 0.12, "Ge3": -0.04, "Ge12": -0.06}}, "top": {"iao_charges": {"H194": 0.02, "Ge4": 0.09, "Ge3": -0.02, "Ge12": -0.04}, "localised orbitals over the valence edge of Ge": [{"eV": -0.57, "spin": "both", "filling": 1.0, "largest_shares": {"Ge4": 0.16, "Ge15": 0.06, "Ge12": 0.05, "Ge3": 0.04}}, {"eV": 1.05, "spin": "both", "filling": 0.0, "largest_shares": {"Ge12": 0.12, "Ge4": 0.08, "Ge3": 0.05, "Ge17": 0.05}}]}, "end": {"iao_charges": {"H194": -0.07, "Ge4": 0.02, "Ge3": 0.09, "Ge12": 0.08}, "localised orbitals over the valence edge of Ge": [{"eV": -0.57, "spin": "both", "filling": 1.0, "largest_shares": {"Ge4": 0.23, "Ge15": 0.06, "Ge3": 0.05, "Ge10": 0.05}}, {"eV": 0.92, "spin": "both", "filling": 0.0, "largest_shares": {"Ge12": 0.14, "Ge3": 0.11, "H194": 0.09, "Ge4": 0.06}}]}}, "ends_in_HSE06": {"start": [{"atom": "H194", "bonds_angstrom": {"Ge4": 1.513}}, {"atom": "Ge4", "bonds_angstrom": {"H194": 1.513, "Ge15": 2.459, "Ge10": 2.485, "Ge3": 2.532}, "bond_angles_degrees": [102.1, 104.2, 108.1, 111.2, 111.7, 119.8]}, {"atom": "Ge3", "bonds_angstrom": {"Ge11": 2.485, "Ge12": 2.49, "Ge4": 2.532, "Ge128": 2.588}, "bond_angles_degrees": [100.5, 102.8, 102.9, 111.3, 113.9, 123.0]}, {"atom": "Ge12", "bonds_angstrom": {"Ge2": 2.424, "Ge20": 2.461, "Ge17": 2.468, "Ge3": 2.49}, "bond_angles_degrees": [102.1, 102.8, 105.7, 109.3, 112.4, 123.9]}], "end": [{"atom": "H194", "bonds_angstrom": {"Ge3": 1.703, "Ge12": 1.73}, "bond_angles_degrees": [141.7]}, {"atom": "Ge4", "bonds_angstrom": {"Ge15": 2.535, "Ge10": 2.548, "Ge3": 2.612}, "bond_angles_degrees": [94.2, 98.1, 106.6]}, {"atom": "Ge3", "bonds_angstrom": {"H194": 1.703, "Ge11": 2.525, "Ge128": 2.591, "Ge4": 2.612}, "bond_angles_degrees": [98.8, 99.3, 111.8, 114.0, 114.8, 115.7]}, {"atom": "Ge12", "bonds_angstrom": {"H194": 1.73, "Ge2": 2.422, "Ge17": 2.434, "Ge20": 2.434}, "bond_angles_degrees": [89.9, 109.0, 109.0, 114.4, 114.8, 116.8]}]}, "near_atoms_in_HSE06_angstrom": {"start": {"H194": [0.95, 2.14, -1.47], "Ge3": [-1.35, 0.27, -0.25], "Ge12": [-0.44, -1.52, 1.22], "Ge4": [0.47, 2.01, -0.04], "Ge20": [1.01, -0.25, 2.74], "Ge15": [2.35, 1.19, 1.33], "O184": [1.62, -2.31, -1.4], "Ge2": [0.89, -3.13, -0.01], "Ge128": [-2.12, -0.15, -2.68], "Ge11": [-3.19, 1.23, 1.12], "O173": [2.55, -0.17, -2.82], "O163": [-0.79, -0.08, -3.84], "H101": [-3.57, -1.73, -0.51], "Ge10": [-0.34, 4.02, 1.18], "Ge19": [-1.86, 2.71, 2.62], "O161": [-0.22, -4.33, -0.69], "Ge17": [-1.83, -2.96, 2.66], "O168": [-3.02, -1.66, -2.91], "O171": [0.34, 4.0, -2.65], "O162": [3.03, 2.67, -2.63], "O178": [-3.38, 0.98, -3.17], "Ge113": [3.23, 1.23, -3.59], "Ge123": [2.07, 4.15, -2.56], "O154": [2.42, 4.75, -0.97], "O143": [-4.38, 3.14, -1.66], "Ge26": [-0.36, -4.43, 4.0]}, "top, those over 0.1 Å from the start": {"H194": [0.0, 0.0, 0.0], "Ge3": [-1.42, 0.5, -0.48], "Ge12": [-0.48, -1.56, 1.31], "Ge4": [0.67, 2.29, -0.45], "Ge15": [2.32, 1.3, 1.25], "Ge128": [-2.15, -0.17, -2.81], "O163": [-0.78, -0.17, -3.92], "O178": [-3.35, 0.98, -3.36], "O143": [-4.25, 3.05, -1.63]}, "end, those over 0.1 Å from the start": {"H194": [-0.94, -0.94, 0.1], "Ge3": [-1.35, 0.6, -0.48], "Ge12": [-0.28, -1.74, 1.49], "Ge4": [0.7, 2.23, -0.44], "Ge20": [1.08, -0.15, 2.74], "Ge15": [2.35, 1.28, 1.23], "O184": [1.58, -2.22, -1.29], "Ge2": [0.98, -3.21, 0.03], "Ge128": [-2.22, -0.05, -2.83], "O163": [-0.82, -0.16, -3.92], "Ge10": [-0.24, 3.96, 1.17], "Ge17": [-1.88, -3.06, 2.75], "O168": [-3.17, -1.54, -2.95], "O178": [-3.34, 1.1, -3.55], "O143": [-4.03, 2.95, -1.53]}}, "other_routes_in_r²SCAN": ["Its top lies 0.15 eV over the given one's."], "run_times": ["r²SCAN relaxation in our DFT code (193 atoms): 119 s on 16 vCPUs (AMD EPYC).", "r²SCAN single point with a search for lower states in our DFT code, 6 runs (193 atoms): 159 to 665 s each on 16 vCPUs (AMD EPYC, AMD EPYC 9755, AMD EPYC 9R45, Intel Xeon).", "sketches of the reaction's routes from a model of springs: 3 s on 2 vCPUs (Intel Xeon).", "searches for saddles and their ends with a learned potential, and not DFT (193 atoms): 25 s on one shared H100.", "r²SCAN single point in our DFT code, 3 runs (193 atoms): 58 to 83 s each on 16 vCPUs (AMD EPYC, Intel Xeon).", "r²SCAN relaxation of a reaction's end in our DFT code, 6 runs (193 atoms): 108 to 629 s each on 16 vCPUs (AMD EPYC, Intel Xeon, Intel Xeon 6975P-C, Intel Xeon Platinum 8375C).", "r²SCAN elastic band in our DFT code, 2 runs (193 atoms): 457 to 1,458 s each on 32 vCPUs (AMD EPYC, Intel Xeon).", "HSE06 relaxation in our DFT code (193 atoms): 317 s on 32 vCPUs (AMD EPYC).", "HSE06 single point with a search for lower states in our DFT code (193 atoms): 48 s on one H200.", "HSE06 relaxation of a reaction's end in our DFT code, 2 runs (193 atoms): 233 to 365 s each on 32 vCPUs (AMD EPYC, AMD EPYC 9755).", "HSE06 elastic band in our DFT code (193 atoms): 5,452 s on 32 vCPUs (Intel Xeon).", "HSE06 single point with a search for lower states in our DFT code, 5 runs (193 atoms): 43 to 60 s each on one H100.", "HISS single point with a search for lower states in our DFT code, 5 runs (193 atoms): 57 to 78 s each on one H100.", "HISS single point with a search for lower states in our DFT code (193 atoms): 60 s on one H200.", "RPBE single point with a search for lower states in our DFT code, 6 runs (193 atoms): 124 to 481 s each on 16 vCPUs (AMD EPYC, Intel Xeon).", "r²SCAN displacements of hydrogen in our DFT code, 3 runs (193 atoms): 239 to 682 s each on 16 vCPUs (AMD EPYC, Intel Xeon)."]}